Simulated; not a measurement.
{"formula": "Li4CeY3S8", "space_group": "R-3m", "property": "magnetic ground state among collinear orders", "method": {"name": "r²SCAN", "program": "dft", "known_error": "On compounds of Ce, Yb and the actinides in our tests, it told rightly whether a magnet has a net moment or is an antiferromagnet in 29 of 41, and gave moments to 30 of 43 that have no magnetic order. Its competing phases and elements may have used any of our builds. Put on one zero, their energies agreed within 0.13 meV per atom in nine of ten, but about one magnetic run in fifty ended in another state."}, "notes": ["The moments are spins alone, and a site's is that within a sphere whose radius is about 0.4 of its atom's shortest bond.", "r²SCAN leaves the 4f electron of trivalent Ce at the Fermi level, which can make an insulator a metal. A partly filled 4f shell has several states in r²SCAN, and a calculation can end in one that is up to 0.1 eV per atom above the lowest.", "Beside the open 4f shell of trivalent Ce, Eu or Yb, the gap in r²SCAN usually opens at the 4f levels, and was 4 to 8 times too narrow in our tests on five oxides.", "The moment on Ce is the spin alone, without the orbital moment, which opposes the spin and is usually larger."], "caution": "Some of these results are doubtful; see the notes after them.", "structure": {"cell": {"a": 7.916, "c": 18.549}, "sites": [["Li", "3a", 0, 0, 0], ["Li", "9e", 0.5, 0, 0], ["Ce", "3b", 0, 0, 0.5], ["Y", "9d", 0.5, 0, 0.5], ["S", "6c", 0, 0, 0.2496], ["S", "18h", 0.1622, 0.8378, 0.0827]], "relaxed_in": "r²SCAN", "starting_structure": "a calculated one from the Alexandria database"}, "values": {"magnetic_order": "ferromagnetic", "kind_of_order_is_decided_in_this_method": false, "net_moment_μB_per_formula_unit": 1.0, "magnetisation_T": 0.035, "site_moments_μB": {"Ce": 0.98}, "list_of_orders": [{"order": "spins opposed in 2/3 of the Ce–Ce pairs at 7.69 Å", "energy_meV_per_magnetic_atom": -0.6}, {"order": "spins opposed in 1/3 of the Ce–Ce pairs at 7.69 Å", "energy_meV_per_magnetic_atom": -0.3}, {"order": "spins opposed in all of the Ce–Ce pairs at 7.69 Å", "energy_meV_per_magnetic_atom": -0.2}, {"order": "parallel spins", "energy_meV_per_magnetic_atom": 0}]}, "ground_state": {"method": "r²SCAN", "program": "dft", "energy_above_hull_meV_per_atom": 15}, "notes_on_the_results": {"notes": ["By their coarse meshes of k-points, the list's energies can be several meV off.", "The magnetic order is undecided, since the lowest states are too close to rank with confidence. One of them has opposed spins and no net moment, and the values are for another. The spins lie 7.7 Å or more apart and hardly couple, so they would be paramagnetic at all but the lowest temperatures.", "No state is clearly lower than this one, of those found from five collinear starts. The list's distances and energies, per Ce, are from rougher runs with fewer k-points, on the structure relaxed from parallel spins. With the full k-points, and relaxed only where that promised a gain, the best other state lies 0.1 meV per Ce lower. That is so slight that parallel spins are shown by convention. The list leaves out the state without moments, which lies at +622."]}}